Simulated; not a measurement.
{"formula": "AuNbS2", "space_group": "P6_3/mmc", "property": "optical response and colour of a metal", "method": {"name": "r²SCAN", "program": "dft", "known_error": "In our tests on 21 metals, its reflectance near 633 nm missed the measured one by 4 percentage points in the median, but by 19 to 28 in copper, TiN and AuAl₂, and in an earlier test by 38 in VN."}, "notes": ["The spectrum is that of independent particles, without local fields or spin–orbit coupling. The free electrons' damping isn't calculated, but taken as 0.1 eV. The transitions between bands are smeared by 0.1 eV, and their lifetimes, which would smooth peaks and dips, are left out.", "A reflectance is a flat surface's at normal incidence, and the colour is that of its mirror reflection in daylight. They and ε are means over polarisations. The film is free-standing and has that mean ε, and the sunlight is AM1.5G. The sphere is far smaller than the wavelength, and a value for a range is a mean over photon energy. The dip is the lowest clear local minimum from 390 to 750 nm, and its place is only rough.", "r²SCAN puts the filled d bands of Au too high, so any transitions from them begin too low, in a true metal by some tenths of an eV."], "caution": "Some of these results are doubtful; see the notes after them.", "values": {"unscreened_plasma_energy_of_free_electrons_eV": null, "polarisation_of_plasmon_and_onset": "none, as they are those of the mean ε", "lowest_plasmon_eV": null, "interband_onset_eV": 0.75, "reflectance_percent": {"450 nm": 33, "550 nm": 39, "633 nm": 42, "650 nm": 43}, "permittivity_at_633_nm": {"ε1": 10, "ε2": 12}, "dip_in_reflectance": {"wavelength_nm": 470, "reflectance_percent": 33}, "interband_ε2": {"0.5 eV": 0.0, "0.75 eV": 1.0, "1 eV": 7.1, "1.25 eV": 9.5, "1.5 eV": 9.2, "2 eV": 12, "3 eV": 8.7, "5 eV": 12}, "colour_CIELAB": {"L*": 68, "a*": 0, "b*": 6, "C*": 6}, "sunlight_absorbed_by_an_opaque_piece_percent": 59, "daylight_through_a_10_nm_film_percent": 36, "width_of_hyperbolic_range_eV": 0.0, "absorption_of_a_small_sphere_in_water_um2_per_um3": {"400 to 700 nm": 9.1, "700 to 1350 nm": 2.3}, "mean_interband_ε2_from_800_to_2500_nm": 5.7}, "structure": {"cell": {"a": 3.353, "c": 15.433}, "sites": [["Au", "2a", 0, 0, 0], ["Nb", "2c", "1/3", "2/3", 0.25], ["S", "4e", 0, 0, 0.1503]], "relaxed_in": "r²SCAN", "starting_structure": "a calculated one from the Open Quantum Materials Database"}, "ground_state": {"method": "r²SCAN", "program": "dft", "energy_above_hull_meV_per_atom": 0, "magnetic_order": "none"}, "notes_on_the_results": {"notes": ["In this method it is a semimetal, whose few free carriers depend on how the Fermi level is smeared. Their plasma energy comes out about 0.4 eV, which is too rough to count as a value, and the plasmon gets none either.", "Up to 8 eV, the mean ε₂ of the transitions between bands has local peaks of 15 at 1.8 eV, 15 at 3.4 eV and 14 at 4.7 eV. It first reaches 1 at 0.75 eV.", "Between 0.5 and 5 eV, a small sphere of it in water absorbs with its most prominent peak at 4.08 eV, where its cross-section for each volume is 32 μm² per μm³ and ε is 1.3 + 6.8i for the polarisation that absorbs most. The sphere's plasmon needs ε₁ near −3.5 and a small ε₂.", "From 5.24 eV to 5.82 eV, ε₁ is negative for one polarisation and positive for another, and that is the widest of several such stretches. But to count as hyperbolic it has to be larger in size than ε₂ in both, and no such range is 0.05 eV wide. Within that stretch it comes nearest at 5.44 eV, where ε is −0.84 + 8.1i across c and 4.3 + 14i along c.", "The remaining notes are on the crystal's structure and ground state.", "The ground state's bands, in r²SCAN, touch or overlap only slightly, and that functional can close a real gap."]}, "run_times": {"this_property": ["r²SCAN single point with independent-particle optics (8 atoms, 507 k-points, 99 bands, k·p interpolation between the k-points): 41 s on 4 vCPUs (AMD EPYC)."]}}